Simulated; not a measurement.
{"formula": "GeSe", "space_group": "R-3m", "property": "Seebeck coefficient against doping and temperature", "of": {"carriers": "holes"}, "method": {"name": "Boltzmann equation at a constant relaxation time, on HSE06's bands with spin–orbit coupling, as our own script fitted them to its levels and r²SCAN's", "program": "The DFT code and BoltzTraP2 26.3.1", "known_error": "In our tests on five undoped semimetals at 300 K, it had the wrong sign in two, and missed the measured coefficients by 8 to 79 μV/K, while it gave another, Fe₂VAl, a false gap of about 1 eV. In later tests with the DFT code on ScAs and WSi₂, whose bands overlap by over 1 eV, it had the right signs, and missed their small coefficients by up to 7 μV/K. In our tests on 16 doped crystals with gaps under 1 eV in r²SCAN, it missed 66 measured coefficients by 20 μV/K in the median, and nine in ten by under 70."}, "notes": ["BoltzTraP2 interpolated the bands from 428 k-points that symmetry leaves distinct, and misses further points near the edges by about 1 meV.", "Each mass is that of one parabolic band with as many holes and the same conductivity or Seebeck coefficient. Those are of the holes alone, and count the undoped crystal's own among them.", "The values without an axis are for grains of all orientations side by side.", "While one sign of carrier conducts, the coefficient depends on how the relaxation time changes with energy, and not on its length. The second set of values has scattering in proportion to the density of states, which in doped crystals missed measurements by more, nearly always falling short, and sometimes had the wrong sign.", "The highest power factor is sought among the dopings of 10¹⁷ to 10²¹ per cm³ that give the coefficient the carriers' own sign, and leave the Fermi level within 0.5 eV of the gap.", "Doping only moves the Fermi level in the static crystal's bands, which is crude at 10²¹ per cm³. Phonon drag and polarons are left out, and whether the crystal can be so doped or so heated isn't calculated."], "caution": "Some of these results are doubtful; see the notes after them.", "structure": {"cell": {"a": 3.757, "c": 23.292}, "sites": [["Ge", "6c", 0, 0, 0.1252], ["Se", "6c", 0, 0, 0.4012]], "relaxed_in": "r²SCAN+rVV10", "starting_structure": "a calculated one from the Alexandria database"}, "values": {"net_doping_per_cm3": [1e+18, 1e+19, 1e+20, 1e+21], "seebeck_coefficient_microvolt_per_K": {"300 K": [292, 252, 82, null], "600 K": [-94, 93, 139, null], "900 K": [-86, -35, 152, null]}, "seebeck_coefficient_with_scattering_by_density_of_states_microvolt_per_K": {"300 K": [342, 233, 63, null], "600 K": [55, 171, 111, null], "900 K": [53, 86, 131, null]}, "seebeck_coefficient_by_axis_microvolt_per_K": {"a": {"300 K": [251, 273, 91, null], "600 K": [-133, 67, 150, null], "900 K": [-108, -56, 159, null]}, "c": {"300 K": [344, 227, 63, null], "600 K": [9, 147, 114, null], "900 K": [-17, 27, 132, null]}}, "conductivity_over_relaxation_time_1e18_per_ohm_m_s": {"300 K": [0.07, 0.57, 6.4, null], "600 K": [1.0, 1.1, 6.5, null], "900 K": [3.4, 3.4, 7.0, null]}, "conductivity_over_relaxation_time_by_axis_1e18_per_ohm_m_s": {"a": {"300 K": [0.059, 0.47, 6.4, null], "600 K": [1.1, 1.1, 6.8, null], "900 K": [3.9, 3.8, 7.6, null]}, "c": {"300 K": [0.092, 0.77, 6.3, null], "600 K": [0.82, 1.1, 5.9, null], "900 K": [2.5, 2.6, 5.8, null]}}, "undoped_seebeck_coefficient_microvolt_per_K": {"300 K": -190, "600 K": -117, "900 K": -92}, "undoped_seebeck_coefficient_with_scattering_by_density_of_states_microvolt_per_K": {"300 K": -5, "600 K": 35, "900 K": 49}, "undoped_seebeck_coefficient_by_axis_microvolt_per_K": {"a": {"300 K": -282, "600 K": -155, "900 K": -114}, "c": {"300 K": 17, "600 K": -12, "900 K": -22}}, "undoped_conductivity_over_relaxation_time_1e18_per_ohm_m_s": {"300 K": 0.049, "600 K": 1.0, "900 K": 3.4}, "undoped_conductivity_over_relaxation_time_by_axis_1e18_per_ohm_m_s": {"a": {"300 K": 0.051, "600 K": 1.1, "900 K": 3.9}, "c": {"300 K": 0.045, "600 K": 0.82, "900 K": 2.5}}, "undoped_carriers_of_each_sign_per_cm3": {"300 K": 3.1e+17, "600 K": 6.4e+18, "900 K": 2.2e+19}, "fermi_level_below_the_valence_band_top_eV": {"300 K": [-0.07, -0.01, 0.11, null], "600 K": [-0.09, -0.06, 0.1, null], "900 K": [-0.08, -0.06, 0.07, null]}, "conductivity_mass_in_electron_masses": {"300 K": [0.51, 0.5, 0.44, null], "600 K": [0.46, 0.46, 0.44, null], "900 K": [0.44, 0.44, 0.43, null]}, "seebeck_mass_in_electron_masses": {"300 K": [0.72, 0.7, 0.62, null], "600 K": [0.64, 0.64, 0.61, null], "900 K": [0.61, 0.61, 0.6, null]}, "highest_power_factor_over_relaxation_time_1e10_W_per_m_K2_s": {"300 K": 4.8, "600 K": 13, "900 K": 22}, "doping_at_that_power_factor_per_cm3": {"300 K": 4e+19, "600 K": 1e+20, "900 K": 3e+20}, "seebeck_coefficient_at_that_power_factor_microvolt_per_K": {"300 K": 142, "600 K": 124, "900 K": 113}, "gap_of_these_bands_eV": 0.23}, "ground_state": {"method": "r²SCAN+rVV10", "program": "dft", "energy_above_hull_meV_per_atom": 0, "magnetic_order": "none"}, "notes_on_the_results": {"notes": ["The bands are r²SCAN's, corrected by a fit to HSE06's own levels at 58 k-points. Near the edges the fit misses a point that is left out of it by about 2 meV, on average.", "The bands have a gap of 0.23 eV, against a gap of 0.12 eV in r²SCAN with spin–orbit coupling.", "Within 0.3 eV of their top, the valence bands have maxima at Γ (one valley).", "The undoped crystal's own electrons and holes change the coefficient by 10 μV/K or more up to 10¹⁸ per cm³ at 300 K, up to 10¹⁹ at 600 K and up to 10²⁰ at 900 K, and the second set's often at heavier doping and lower temperature too. Those values, of which some even have their sign reversed, hang on the gap, and on giving electrons and holes the same relaxation time.", "The undoped values hang on the gap, and the coefficient above all on the assumption that electrons and holes have the same relaxation time. At 600 and 900 K the two sets disagree even in its sign, so the bands alone don't settle it.", "A null Seebeck coefficient at one doping is where the Fermi level would lie over 0.5 eV beyond the gap, which wasn't calculated.", "The remaining notes are on the crystal's structure and ground state.", "In r²SCAN+rVV10, a gap as narrow as this crystal's is often half the real one, or less."]}, "run_times": {"this_property": ["r²SCAN single point, 2 runs (4 atoms): 4 s (100 k-points) and 5 s (400 k-points) on 4 vCPUs (AMD EPYC).", "r²SCAN single point with band energies, 3 runs (4 atoms, 256 k-points): from 5 s (bands at 8 k-points) to 8 s (bands at 154 k-points) on 4 vCPUs (AMD EPYC), summing to 19 s.", "r²SCAN+SOC single point with band energies, 4 runs (4 atoms, 242 k-points): from 11 s (bands at 10 k-points) to 15 s (bands at 61 k-points) on 4 vCPUs (AMD EPYC), summing to 52 s.", "r²SCAN+SOC single point with band energies, 2 runs (4 atoms, 242 k-points): 13 s (bands at 154 k-points) and 14 s (bands at 199 k-points) on 16 vCPUs (AMD EPYC).", "Gaussian-process model of a hybrid's correction to the bands, 3 runs: 1 s each on 4 vCPUs (AMD EPYC), summing to 3 s.", "HSE06+SOC single point with band energies, 2 runs (4 atoms, 64 k-points, light settings): 30 s (bands at 20 k-points) and 57 s (bands at 28 k-points) on 16 vCPUs (AMD EPYC).", "BoltzTraP2, band interpolation and Boltzmann transport (4 atoms, 3 bands, 428 irreducible k-points): 14 s on 4 vCPUs (AMD EPYC).", "BoltzTraP2, band interpolation and search for valleys (4 atoms, 3 bands, 428 irreducible k-points): 13 s on 4 vCPUs (AMD EPYC).", "Together these used 38 vCPU-minutes."]}}